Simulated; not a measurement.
{"material": "amorphous Sn₅₆Si₂₃In₂₁ oxide", "nominal_atomic_percent": {"In": 7.25, "O": 65.46, "Si": 7.94, "Sn": 19.34}, "how_its_cells_were_made": "The learned potential PET-MAD-S 1.6 cooled 6 melts of about 100 atoms (starting temperature 3100 to 4100 K) at 69 to 89 K/ps, with its pressure corrected to DFT's, to 45% of their starting temperature, and then to 300 K in a few ps. VASP, in r²SCAN+rVV10 without spin, then relaxed each glass's atoms and volume at 0 K. Springs kept the hot anions from pairing. So fast a quench leaves more disorder than a real glass has, and the composition may really crystallise or unmix.", "cell": "Number 6 of 6. One cell's values scatter about the glass's.", "atoms_in_the_cell": {"In": 8, "O": 66, "Si": 8, "Sn": 19}, "structure": {"method": "A learned potential's quench, last relaxed in r²SCAN+rVV10 by our DFT code.", "cubic_cell_side_angstrom": 10.906, "positions_angstrom": {"In": [[5.91, 10.0, 3.97], [0.86, 10.48, 1.35], [6.08, 1.33, 9.7], [8.41, 2.19, 3.66], [2.77, 7.98, 0.38], [9.04, 2.0, 6.92], [3.54, 3.42, 8.42], [8.85, 4.71, 9.7]], "O": [[6.84, 8.17, 4.7], [6.44, 6.47, 2.4], [9.13, 5.86, 2.31], [8.1, 4.32, 7.64], [5.12, 0.22, 8.14], [10.56, 1.27, 8.24], [10.1, 3.2, 10.28], [10.42, 5.44, 8.39], [1.72, 0.27, 3.24], [2.69, 3.49, 2.24], [7.82, 0.81, 10.42], [0.2, 8.08, 8.57], [3.04, 6.45, 1.82], [2.27, 4.19, 4.8], [7.72, 8.85, 10.59], [3.52, 7.05, 4.81], [4.66, 3.74, 6.58], [2.22, 4.72, 7.43], [4.97, 7.39, 10.9], [2.16, 3.5, 10.09], [5.76, 10.13, 0.77], [9.39, 10.42, 1.0], [4.89, 8.61, 6.99], [4.69, 5.5, 8.96], [2.49, 1.66, 8.37], [6.05, 0.36, 5.53], [9.82, 1.36, 5.0], [9.45, 6.63, 10.59], [9.62, 7.81, 4.55], [8.09, 8.6, 2.32], [4.98, 8.57, 2.68], [5.67, 6.1, 6.28], [5.43, 3.21, 9.37], [4.4, 0.48, 2.57], [0.69, 8.4, 0.86], [7.34, 9.74, 7.28], [3.72, 10.22, 4.73], [2.17, 6.3, 10.14], [0.42, 6.37, 5.92], [4.55, 4.71, 3.91], [0.62, 1.61, 0.82], [7.24, 1.4, 7.73], [6.76, 7.42, 8.62], [7.03, 5.05, 10.47], [10.36, 3.63, 6.35], [2.94, 9.91, 1.1], [3.49, 8.92, 9.48], [1.23, 8.75, 5.02], [10.31, 10.08, 3.17], [10.61, 3.28, 3.39], [8.53, 2.71, 1.74], [8.77, 7.27, 7.16], [7.5, 2.79, 5.38], [0.57, 4.93, 1.06], [2.2, 9.99, 7.32], [0.76, 6.82, 3.24], [8.08, 5.48, 5.15], [9.45, 9.84, 9.29], [4.15, 0.84, 10.63], [4.59, 4.55, 0.55], [7.72, 0.1, 3.17], [3.64, 2.09, 4.24], [2.92, 7.13, 7.36], [1.3, 10.76, 9.83], [1.52, 1.21, 5.6], [10.19, 10.04, 6.47]], "Si": [[0.27, 7.41, 4.64], [3.23, 0.58, 3.79], [5.52, 4.68, 10.16], [3.35, 3.59, 3.68], [8.49, 10.31, 10.53], [4.32, 10.76, 1.06], [6.42, 0.13, 7.06], [8.83, 10.05, 2.51]], "Sn": [[3.23, 10.8, 8.9], [0.27, 10.68, 4.9], [2.6, 4.76, 0.68], [8.08, 6.88, 3.64], [4.77, 7.51, 8.84], [6.84, 7.9, 6.65], [0.26, 10.12, 8.15], [6.36, 8.21, 1.11], [8.98, 7.84, 9.09], [3.59, 5.44, 6.08], [4.54, 6.61, 3.1], [1.29, 6.35, 8.33], [6.6, 4.31, 6.25], [0.68, 2.89, 5.03], [10.39, 3.21, 1.42], [0.83, 2.01, 9.7], [9.58, 5.48, 6.55], [10.66, 6.73, 1.49], [3.09, 8.74, 6.0]]}}, "density": {"method": "The volume that VASP's r²SCAN+rVV10 gave after the learned potential's quench.", "known_error": "It was 4% from the measured density (root mean square) in 45 oxide glasses and dense films.", "g_per_cm3": 5.7}, "thermal_conductivity": {"method": "Calculated by the harmonic theory of Allen and Feldman, in r²SCAN+rVV10 without spin, by our plane-wave PAW DFT code. That relaxed the cell's atoms again at its volume, to 0.003 eV/Å, and found its force constants by perturbation theory, at 500 eV and Γ. They were interpolated to 4×4×4 wavevectors, with the long-ranged forces of the Born charges. A mode's diffusivity sums its couplings to the others by the heat flux, and we gave that sum's delta function a Gaussian's standard deviation of 1.2 meV, which is four spacings of the lower half of the modes. The modes have Bose–Einstein statistics, and the structure is frozen at every temperature. Anharmonicity, the long free paths of sound waves, any electrons' heat and a film's interfaces are left out.", "known_error": "It usually reads low, and it failed its check on films. For about 55 bulk oxide glasses at room temperature, it gave a median 0.8 of the measured value, and 0.65 to 1.1 for eight in ten. About a quarter of those were measured as diffusivities, which we multiplied by our own heat capacities. For 19 oxide and nitride films the median was 0.8 too, but that range was 0.5 to 1.6, and it predicted the changes between one laboratory's films no better than assuming none. In–Zn and In–Ga–Zn oxides read 0.45 to 0.75, and no oxide of Hf or Zr could be checked. Other temperatures are nearly unchecked, and the cold values can be much lower still, as Si₃N₄'s was at 100 K.", "at_300_k_w_per_m_k": 0.668, "along_x_y_and_z_at_300_k_w_per_m_k": [0.637, 0.66, 0.707], "by_temperature_w_per_m_k": {"100 K": 0.375, "150 K": 0.494, "200 K": 0.574, "250 K": 0.629, "300 K": 0.668, "400 K": 0.717, "500 K": 0.745, "600 K": 0.761}}, "dielectric_response": {"method": "Perturbation theory in r²SCAN+rVV10 by our DFT code, on a shifted 2×2×2 mesh, with the ions' part from the harmonic modes at Γ. One soft mode can dominate that part in a cell.", "known_error": "These weren't themselves checked against measurements. In 356 oxide cells both constants were a median 2% above those of a method in VASP, whose static constant erred by about 25% against measured oxides. That one was 1.6 to 1.8 times too high for five of nine films with much La or Zr, and only 0.4 to 0.6 of the four highest measured constants, those of Nb₂O₅, SrTa₂O₆, LaLuO₃ and a bismuth borate.", "electronic_dielectric_constant": 3.76, "static_dielectric_constant": 12.2, "mean_born_charges_e": {"In": 3.33, "O": -1.96, "Si": 3.33, "Sn": 4.01}}, "run_times": ["r²SCAN+rVV10 relaxation, perturbation theory with a field and Allen–Feldman sums in our DFT code (101 atoms): 620 s on 16 vCPUs (AMD EPYC)."]}